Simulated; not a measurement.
{"formula": "Cm2Br3", "space_group": "C2/m", "property": "band gap", "method": {"name": "HSE06, without phonons or spin–orbit coupling, but for the values that name the coupling", "program": "dft", "known_error": "We have no test on such magnets, and in our tests on four magnetic dioxides of actinides HSE06 missed the measured gap by 0.3 eV on average."}, "notes": ["HSE06's band edges were sought on its k-mesh, at points where the ground state's bands lie at or near their edges, and where its own levels pointed to a narrower gap. So a place that symmetry doesn't fix is usually taken from those bands, and is only rough.", "That is with the moments along c, and is only an estimate, since a magnet's band edges may be other states in the two methods.", "Coordinates of k are in the reciprocal axes of the conventional cell.", "The remaining notes are on the crystal's structure and ground state.", "Nearly all the compounds of Cm from which the hull is built are copies of like elements' compounds, so a missing competing phase is likelier than usual.", "r²SCAN+rVV10 can choose the wrong magnetic order, or give one to a crystal that really has none."], "caution": "The crystal's structure or ground state is in some doubt; see the notes after the results.", "values": {"band_gap_eV": 1.11, "gap_type": "indirect", "valence_top_at": "near k = (0, 0.33, 0.5)", "conduction_bottom_at": "near k = (0, 0.43, 0)", "least_direct_gap_eV": 1.2, "least_direct_gap_at": "near k = (0, 0.43, 0)", "band_gap_with_spin_orbit_eV": 1.09}, "structure": {"cell": {"a": 16.273, "b": 3.979, "c": 10.764, "beta": 118.43}, "sites": [["Cm", "4i", 0.0827, 0, 0.4438], ["Cm", "4i", 0.3674, 0, 0.2128], ["Br", "4i", 0.1584, 0, 1.0135], ["Br", "4i", 0.271, 0, 0.381], ["Br", "4i", 0.4504, 0, 0.7794]], "relaxed_in": "r²SCAN+rVV10", "starting_structure": "a guess, made by putting other elements into another crystal's structure, with its cell estimated from like compounds, by learned potentials and a fit to DFT's volumes"}, "ground_state": {"method": "r²SCAN+rVV10", "program": "dft", "energy_above_hull_meV_per_atom": 35, "band_gap_eV": 0.78, "band_gap_with_spin_orbit_eV": 0.76, "magnetic_order": "antiferromagnetic"}, "notes_on_the_results": {"notes": ["The gap with spin–orbit coupling is HSE06's, less the 0.02 eV that the coupling takes from the gap in r²SCAN+rVV10 on this structure.", "The remaining notes are on the crystal's structure and ground state.", "The crystal's relaxation moved far from the starting structure.", "The crystal's strongest bonds, judged by their lengths, formed layers before its relaxation, and now form a three-dimensional network."]}, "run_times": {"this_property": ["HSE06 single point with band energies (10 atoms, 24 k-points, bands at 4 k-points, spin-polarised): 5.5 min on 16 vCPUs (Intel Xeon).", "PBEsol+U single point (10 atoms, 12 k-points, spin-polarised): 28 s on 4 vCPUs (Intel Xeon).", "HSE06 single point (10 atoms, 24 k-points, spin-polarised): 3.8 min on 16 vCPUs (Intel Xeon).", "Together these used 2.5 vCPU-hours."]}}